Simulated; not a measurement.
{"formula": "K3Zn2F7", "space_group": "I4/mmm", "property": "point defect", "of": {"defect": "K vacancy", "site": ["K", "4e", 0, 0, 0.1844]}, "method": {"name": "HSE06 supercell at one k-point, with the atoms held where r²SCAN left them after a search in PBEsol, and corrected for its size", "program": "VASP 6.6.1, with our DFT code for the band gap and the permittivities, and pydefect 0.10.1 for the correction", "known_error": "This sort of defect wasn't checked systematically, but donors' levels deeper than 0.1 eV were 0.3 eV from measured ones on average, and anion vacancies' 0.5 eV; it binds localised holes less deeply than our study in r²SCAN, by up to 2 eV in the widest gaps."}, "notes": ["The remaining notes are on the crystal's structure and ground state.", "The gap of a halide in r²SCAN is typically 25 to 35% too narrow, by our tests."], "caution": "Some of these results are doubtful; see the notes after them.", "values": {"host_band_gap_eV": 6.63, "stable_charges": [0, -1], "further_charges_may_be_stable": true, "transition_levels": [{"charges": "0/-1", "above_valence_band_eV": null, "below_conduction_band_eV": null}]}, "structure": {"cell": {"a": 4.05, "c": 21.085}, "sites": [["K", "2a", 0, 0, 0], ["K", "4e", 0, 0, 0.1844], ["Zn", "4e", 0, 0, 0.4035], ["F", "2b", 0, 0, 0.5], ["F", "4e", 0, 0, 0.3083], ["F", "8g", 0, 0.5, 0.0949]], "relaxed_in": "r²SCAN", "starting_structure": "a measured one from the Crystallography Open Database"}, "ground_state": {"method": "r²SCAN", "program": "our DFT code", "energy_above_hull_meV_per_atom": 0, "magnetic_order": "none"}, "notes_on_the_results": {"notes": ["Charges from +1 to −1 were calculated, in a supercell of 108 atoms whose images lie 12.1 Å apart. There, at one mean-value k-point, away from Γ, VASP relaxed seven defect structures with PBEsol, and then, with r²SCAN, the best at each charge that the defect held. A relaxation stops, often at its first step in the second functional, once it is predicted to gain under 4 meV more in the first or 8 meV in the second, and that gain is counted. One that runs out of steps may have up to 50 meV left. The size correction (after Kumagai and Oba) uses a static permittivity of 5.9 to 8.2 by axis. Of two sites it is on the one that is lowest at a charge of −1, by 0.30 eV in PBEsol. Its other charges were started only there, and on another site its levels may differ.", "VASP then ran HSE06 on two of the defect's structures and on the perfect cell, with the atoms held. Those are the states that were stable in r²SCAN or might become so, and the hybrid hasn't tested any other charge. The valence-band top is the perfect cell's highest level, moved by r²SCAN's step from its k-point to the true top, and the gap of 6.6 eV is HSE06's by our DFT code.", "As the Fermi level rises through the gap, the defect's charge goes from 0 to −1. (0/−1) isn't settled: at a charge of 0, the study in r²SCAN, with self-interaction taken out, traps its hole, and the hybrid binds it less than that study does, and by under 0.6 eV if at all, on a structure from that study. It isn't known whether the defect can turn positive.", "Counting from the valence-band top, the study from r²SCAN's energies, in the same gap, has (0/−1) at 1.50 eV. That study's energy at a charge of 0 isn't plain r²SCAN's, whose self-interaction tends to spread a carrier. The trapped hole's energy is taken from its orbital, as calculated in the same structure without that carrier.", "At a charge of −1, its 9 nearest F (at first 2.61 to 2.87 Å away) move about 0.15 Å outwards.", "With self-interaction taken out, the study in r²SCAN traps a hole 1.50 eV from the valence-band top, at a charge of 0. Methods can differ by half an eV or more on such a carrier, even on one structure.", "These further numbers aren't settled. A state at a charge of 0 isn't counted, since a carrier is bound less than in r²SCAN with its self-interaction taken out. If it is counted, then by HSE06's own states, at 0 and −1, (0/−1) lies 0.07 eV above the valence-band top. The energy of so spread a hole depends on the cell. At its one k-point, the perfect crystal's highest filled level lies 0.15 eV below the valence-band top, and the hole gains up to 0.08 eV by exchange with itself.", "No starting structure put a second hole into the first one's distortion, so a state with two may lie lower than any here, which would deepen its level or add one.", "HSE06 often makes so wide a gap too narrow, by a few tenths of an eV or, in the widest, by over 2 eV, so levels may lie further from one edge or both than is given, and one just inside the true gap may be missed."]}, "run_times": {"this_property": ["Our DFT code, r²SCAN single point (12 atoms, 64 k-points): 5 s on 4 vCPUs (Intel Xeon 6975P-C).", "Our DFT code, HSE06 single point with band energies (12 atoms, 49 k-points, bands at 2 k-points): 28 s on 16 vCPUs (AMD EPYC).", "Our DFT code, r²SCAN single point with band energies (12 atoms, 147 k-points, bands at 4 k-points): 5 s on 4 vCPUs (Intel Xeon 6975P-C).", "Our DFT code, r²SCAN DFPT Γ-point phonons, permittivity and Born charges with their ground state (12 atoms, 64 k-points, further k-points of its own for the field's response): 53 s on 4 vCPUs (Intel Xeon 6975P-C).", "pydefect, finite-size charge corrections, 15 runs: 2 to 6 s each on 4 vCPUs, summing to 56 s.", "Its runs, timed or not, include those on the perfect crystal, and the semilocal search for the defect's structures."]}}